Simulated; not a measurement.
{"formula": "Ba2Zn(PO4)2", "space_group": "C2/m", "property": "elastic stiffness", "method": {"name": "r²SCAN, from the stresses under strains of about 1% with the atoms relaxed, at 0 K", "program": "dft", "known_error": "In our tests of r²SCAN on semiconductors and insulators without moments, the bulk modulus was typically 6% from the measured one (167 crystals), and the shear modulus 4%, mostly too high (57)."}, "notes": ["The constants are the independent ones, in Voigt's notation, with x along a and y in the plane of a and b.", "The first three moduli are a polycrystal's, as Hill's means of Reuss's and Voigt's bounds, and they give the sound speeds and the Debye temperature. The hydrostatic bulk modulus is a single crystal's, in the limit of zero pressure. The minimum conductivity is Cahill's estimate of what vibrations alone would carry in the same solid fully disordered, at high temperature, and isn't the crystal's.", "An elastically stable crystal can still have unstable vibrations.", "The remaining notes are on the crystal's structure and ground state.", "The gap in r²SCAN is typically 20 to 30% too narrow, by our tests."], "caution": "Some of these results are doubtful; see the notes after them.", "structure": {"cell": {"a": 12.203, "b": 5.199, "c": 6.877, "beta": 105.4}, "sites": [["Ba", "4i", 0.3258, 0, 0.2862], ["Zn", "2a", 0, 0, 0], ["P", "4i", 0.3644, 0, 0.798], ["O", "4i", 0.2438, 0, 0.654], ["O", "4i", 0.453, 0, 0.6788], ["O", "8j", 0.1249, 0.2583, 0.0638]], "relaxed_in": "r²SCAN", "starting_structure": "a calculated one, made by putting other elements into a structure from the Materials Project or the Crystallography Open Database and relaxing it with the learned potential PET-OMat"}, "values": {"bulk_modulus_GPa": 66.6, "shear_modulus_GPa": 23.2, "young_modulus_GPa": 62.5, "poisson_ratio": 0.34, "elastically_stable": true, "elastic_constants_GPa": {"C11": 112, "C12": 49.8, "C13": 40.6, "C22": 167, "C23": 27.0, "C33": 100, "C44": 8.2, "C55": 27.3, "C66": 17.9, "C15": 2.0, "C25": 4.7, "C35": -5.8, "C46": -2.0}, "density_g_per_cm3": 4.18, "hydrostatic_bulk_modulus_GPa": 65.1, "bulk_modulus_bounds_GPa": [65.1, 68.2], "shear_modulus_bounds_GPa": [18.4, 28.1], "universal_anisotropy_index": 2.7, "bulk_over_shear_modulus": 2.87, "young_moduli_along_x_y_z_GPa": [85.5, 144, 83.0], "linear_compressibilities_along_x_y_z_per_TPa": [4.84, 3.36, 7.16], "longitudinal_sound_speed_km_per_s": 4.83, "transverse_sound_speed_km_per_s": 2.36, "mean_sound_speed_km_per_s": 2.65, "debye_temperature_K": 312, "minimum_lattice_thermal_conductivity_W_per_m_K": 0.83}, "ground_state": {"method": "r²SCAN", "program": "dft", "energy_above_hull_meV_per_atom": 37, "magnetic_order": "none"}, "notes_on_the_results": {"notes": ["The crystal is so anisotropic that its polycrystal's shear modulus, and what follows from that, is only a rough guide."]}, "run_times": {"this_property": ["r²SCAN relaxation in a fixed cell for the elastic constants, 9 runs (13 atoms, 96 k-points): from 9 s (1 step) to 22 s (6 steps) on 16 vCPUs (AMD EPYC), summing to 2.3 min."]}}